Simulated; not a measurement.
{"formula": "V12PtSn3", "space_group": "Pmmm", "property": "relaxed structure and formation energy", "method": {"name": "r²SCAN", "program": "dft", "known_error": "On magnetic metals in our tests, it missed measured formation enthalpies by 0.08 eV per atom and volumes by 2% on average. Its competing phases and elements may have used any of our builds. Put on one zero, their energies agreed within 0.13 meV per atom in nine of ten, but about one magnetic run in fifty ended in another state."}, "notes": ["A learned potential took the relaxation's first steps, and DFT finished it. No distortion of lower symmetry was looked for, except any that an order of spins or orbitals brings, so the crystal may be unstable against one.", "The values with spin–orbit coupling rest on a further run, with no atom moved and the spins started along c. All the others leave it out.", "The hull is built from a list of measured and predicted phases of these elements, in the same method. Most of those were relaxed by a learned potential and then loosely by DFT, which in a few left the potential's cell as it was.", "In our tests the cohesive energies of 22 transition metals missed by 0.4 eV per atom on average, and a compound carries its elements' errors in proportion.", "The states at the Fermi level are averaged over about 0.1 eV.", "A label such as V1 counts that element's sites, in the structure's order.", "The formation energy is relative to bcc V, fcc Pt and grey Sn.", "Our list of phases has no other structure of this formula, so none was compared.", "r²SCAN puts grey tin, the reference for Sn, about 0.1 eV per atom too far below white tin, the metal (against the real difference in Mehl et al., arXiv:2010.07168). So a metal's formation energy can be about 0.1 eV too high for each Sn atom, as our fit to measured intermetallics also finds, with a wide scatter. That changes its energy above the hull only where elemental Sn is a competing phase.", "r²SCAN can give a metal moments that are too large, or that the real one lacks, and can choose the wrong order."], "caution": "Some of these results are doubtful; see the notes after them.", "structure": {"cell": {"a": 4.956, "b": 4.926, "c": 9.867}, "sites": [["V", "2m", 0, 0.2577, 0], ["V", "2n", 0, 0.2496, 0.5], ["V", "2s", 0.5, 0, 0.1176], ["V", "2s", 0.5, 0, 0.3688], ["V", "4x", 0.2536, 0.5, 0.242], ["Pt", "1f", 0.5, 0.5, 0], ["Sn", "1h", 0.5, 0.5, 0.5], ["Sn", "2q", 0, 0, 0.2495]], "relaxed_in": "r²SCAN", "before_relaxation": {"source": "a calculated one from the Alexandria database", "space_group": "Pmmm", "cell": {"a": 4.908, "b": 4.914, "c": 9.898}, "sites": [["V", "2m", 0, 0.2578, 0], ["V", "2n", 0, 0.2439, 0.5], ["V", "2s", 0.5, 0, 0.1163], ["V", "2s", 0.5, 0, 0.369], ["V", "4x", 0.2559, 0.5, 0.2435], ["Pt", "1f", 0.5, 0.5, 0], ["Sn", "1h", 0.5, 0.5, 0.5], ["Sn", "2q", 0, 0, 0.2499]]}}, "values": {"formation_energy_eV_per_atom": -0.205, "energy_above_hull_meV_per_atom": 38, "cohesive_energy_eV_per_atom": 4.68, "band_gap_eV": 0.0, "states_at_fermi_level_per_eV_per_atom": 0.98, "unenhanced_sommerfeld_coefficient_mJ_per_K2_per_mol_of_atoms": 2.31, "density_g_per_cm3": 8.01, "volume_Å3_per_atom": 15.05, "magnetic_order": "antiferromagnetic", "kind_of_order_is_decided_in_this_method": true, "net_moment_μB_per_formula_unit": 0.0, "formation_energy_with_spin_orbit_eV_per_atom": -0.208, "band_gap_with_spin_orbit_eV": 0.0, "states_at_fermi_level_with_spin_orbit_per_eV_per_atom": 0.97, "dimensions_of_bonding": 3, "is_polar": false, "nearest_neighbours_Å": {"V–V": 2.32, "V–Pt": 2.68, "V–Sn": 2.74}, "neighbours": {"V1 and V3": "10 V (2 at 2.32 to 2.54 and 8 at 2.95 to 3.02 Å), 2 Pt at 2.72 to 2.75 Å and 2 Sn at 2.77 to 2.80 Å", "V2 and V4": "10 V (2 at 2.46 to 2.59 and 8 at 3.02 to 3.10 Å) and 4 Sn at 2.74 to 2.78 Å", "V5": "10 V (2 at 2.44 to 2.51 and 8 at 2.95 to 3.10 Å), 1 Pt at 2.68 Å and 3 Sn (2 at 2.77 and 1 at 2.82 Å)", "Pt": "12 V (4 at 2.68, 4 at 2.72 and 4 at 2.75 Å) [distorted icosahedron]", "Sn1 and Sn2": "12 V at 2.74 to 2.82 Å [icosahedron]"}, "lowest_mixture_of_other_formulas": [{"formula": "V3Sn", "space_group": "Pm-3n", "share_of_atoms": 0.417, "formation_energy_eV_per_atom": -0.147, "structure_is_from": "the Materials Project"}, {"formula": "V13Pt3", "space_group": "Fm-3", "share_of_atoms": 0.333, "formation_energy_eV_per_atom": -0.419, "structure_is_from": "our own calculations"}, {"formula": "V2Sn", "space_group": "I4/mmm", "share_of_atoms": 0.25, "formation_energy_eV_per_atom": -0.17, "structure_is_from": "OQMD"}], "energy_above_that_mixture_meV_per_atom": 38}, "notes_on_the_results": {"notes": ["The relaxed crystal is itself among the listed phases, one from Alexandria.", "In its magnetic order, a distortion shifts atoms by up to 0.01 Å, which is averaged out in the structure that is given."]}, "run_times": {"relaxation_and_ground_state": ["The learned potential PET-OMat, first guess at the structure, which DFT may not use (16 atoms): 9 s on 4 vCPUs (Intel Xeon).", "r²SCAN single point (16 atoms, 48 k-points, spin-polarised): 6.9 min on 4 vCPUs (AMD EPYC).", "r²SCAN single point, 3 runs (spin-polarised, light settings): from 39 s (16 atoms, 144 k-points) to 7.7 min (32 atoms, 72 k-points) on 16 vCPUs (AMD EPYC), summing to 10 min.", "r²SCAN relaxation, 4 runs (spin-polarised): from 32 s (16 atoms, 180 k-points, 5 steps) to 2.9 min (32 atoms, 90 k-points, 7 steps) on 16 vCPUs (AMD EPYC), summing to 7.1 min.", "r²SCAN single point (16 atoms, 144 k-points, light settings): 13 s on 4 vCPUs (AMD EPYC).", "r²SCAN single point, 54 runs (spin-polarised): from 14 s (16 atoms, 144 k-points, light settings) to 2.0 min (32 atoms, 192 k-points) on 16 vCPUs (AMD EPYC), summing to 41 min.", "r²SCAN single point with band energies (32 atoms, 192 k-points, bands at 120 k-points, spin-polarised): 4.6 min on 16 vCPUs (AMD EPYC).", "r²SCAN single point with density of states (32 atoms, 54 k-points, 432-point k-mesh for the density of states, spin-polarised): 1.8 min on 16 vCPUs (AMD EPYC).", "r²SCAN+SOC single point with density of states (32 atoms, 54 k-points, 432-point k-mesh for the density of states): 5.6 min on 16 vCPUs (AMD EPYC).", "Together these used 19 vCPU-hours."]}}